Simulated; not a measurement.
{"formula": "BaSrCu2Se2F2", "space_group": "P4mm", "property": "point defect", "of": {"defect": "Li on Sr's site"}, "method": {"name": "DD-RSH-CAM supercell at one k-point, with the atoms held where r²SCAN left them after a search in PBEsol, and corrected for its size", "program": "VASP 6.6.1, with our DFT code for the band gap and the permittivities, and pydefect 0.10.1 for the correction", "known_error": "Four deep acceptors' levels were 0.4 to 1.2 eV deeper than measured."}, "notes": ["Charges from +1 to −1 were calculated, in a supercell of 64 atoms whose images lie 11.7 Å apart. There, at one mean-value k-point, away from Γ, VASP relaxed seven defect structures with PBEsol, and then, with r²SCAN, the best at each charge that the defect held. A relaxation stops, often at its first step in the second functional, once it is predicted to gain under 4 meV more in the first or 8 meV in the second, and that gain is counted. One that runs out of steps may have up to 50 meV left. The size correction (after Kumagai and Oba) uses a static permittivity of 11.9 to 13.1 by axis.", "Only the nearest neighbours are listed, so longer bonds may be left out.", "A shallow level's depth isn't the hybrid's own, since the model takes its mass and permittivity from the study in r²SCAN.", "The remaining notes are on the crystal's structure and ground state.", "r²SCAN puts Cu's and Ag's filled d levels too high, so such a compound's gap is typically 0.6 to 1.1 eV too narrow, and can close."], "caution": "Some of these results are doubtful; see the notes after them.", "values": {"host_band_gap_eV": 3.45, "stable_charges": [0, -1], "transition_levels": [{"charges": "0/-1", "above_valence_band_eV": 0.1, "below_conduction_band_eV": 3.35, "kind": "shallow acceptor"}]}, "structure": {"cell": {"a": 4.134, "c": 9.022}, "sites": [["Ba", "1a", 0, 0, 0], ["Sr", "1b", 0.5, 0.5, 0.3323], ["Cu", "2c", 0.5, 0, 0.659], ["Se", "1a", 0, 0, 0.501], ["Se", "1b", 0.5, 0.5, 0.8199], ["F", "2c", 0.5, 0, 0.1803]], "relaxed_in": "r²SCAN", "starting_structure": "a calculated one from the Open Quantum Materials Database"}, "ground_state": {"method": "r²SCAN", "program": "our DFT code", "energy_above_hull_meV_per_atom": 6, "magnetic_order": "none"}, "notes_on_the_results": {"notes": ["VASP then ran DD-RSH-CAM on two of the defect's structures and on the perfect cell, with the atoms held. Those are the states that were stable in r²SCAN or might become so, and the hybrid hasn't tested any other charge. The valence-band top is the perfect cell's highest level, moved by r²SCAN's step from its k-point to the true top, and the gap of 3.4 eV is DD-RSH-CAM's by our DFT code. DD-RSH-CAM's share of exact exchange falls from 100% at short range to 18% at long range, which is the inverse of the crystal's electronic permittivity, and is half way between at 0.4 Å. In our tests DD-RSH-CAM gives Cu₂O its measured gap, but makes those of CuCl, CuBr and CuI 0.5 to 0.8 eV too wide.", "As the Fermi level rises through the gap, the defect's charge goes from 0 to −1. (0/−1) is shallow: no deeper state of its hole was found, and a hydrogen-like model with a calculated band mass of 1.2 free-electron masses binds it by roughly 0.1 eV. No positive state was found to be stable in the gap.", "Counting from the valence-band top, the study from r²SCAN's energies, in HSE06's gap of 2.5 eV, has (0/−1) shallow, about 0.1 eV from the valence-band top by a hydrogen-like model.", "At a charge of −1, it has 4 F at 2.01 to 2.04 Å, where Sr had 4 F at 2.48 Å and 4 Se at 3.30 Å (of which 4 Se are now 3.85 Å away), and lies 1.0 Å off the site.", "In DD-RSH-CAM some of the charge is in a band at a charge of 0, so that state is left out.", "These further numbers aren't settled. A state at a charge of 0 isn't counted, since some of the charge is in a band. If it is counted, then by DD-RSH-CAM's own states, at 0 and −1, (0/−1) lies 0.46 eV above the valence-band top. The energy of so spread a hole depends on the cell. At its one k-point, the perfect crystal's highest filled level lies 0.06 eV below the valence-band top, and the hole gains up to 0.31 eV by exchange with itself."]}, "run_times": {"this_property": ["Our DFT code, r²SCAN DFPT permittivity and Born charges with their ground state (8 atoms, 100 k-points, further k-points of its own for the field's response): 73 s on 4 vCPUs (AMD EPYC).", "Our DFT code, RPA@r²SCAN dielectric matrix at one q-point with its ground state (8 atoms, 4 k-points, 643 empty bands, 150 eV screening cutoff): 7 s on 16 vCPUs (AMD EPYC).", "Our DFT code, DD-RSH-CAM single point (8 atoms, 64 k-points): 43 s on 16 vCPUs (Intel Xeon).", "Our DFT code, r²SCAN single point (8 atoms, 64 k-points): 7 s on 4 vCPUs (Intel Xeon).", "Our DFT code, HSE06 single point (8 atoms, 64 k-points): 15 s on 16 vCPUs (AMD EPYC).", "Our DFT code, r²SCAN single point with band energies (8 atoms, 128 k-points, bands at 4 k-points): 12 s on 4 vCPUs (Intel Xeon).", "Our DFT code, r²SCAN DFPT Γ-point phonons, permittivity and Born charges with their ground state (8 atoms, 100 k-points, further k-points of its own for the field's response): 36 s on 16 vCPUs (AMD EPYC).", "pydefect, finite-size charge corrections, 7 runs: 1 to 3 s each on 4 vCPUs, summing to 13 s.", "Its runs, timed or not, include those on the perfect crystal, and the semilocal search for the defect's structures."]}}